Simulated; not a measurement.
{"formula": "SrCaSn", "space_group": "Pnma", "property": "point defect", "of": {"defect": "interstitial H"}, "method": {"name": "HSE06 supercell at one k-point, with the atoms held where r²SCAN left them after a search in PBEsol, and corrected for its size", "program": "VASP 6.6.1, with our DFT code for the band gap and the permittivities, our DFT code for the step to the valence-band top, and pydefect 0.10.1 for the correction", "known_error": "Hydrogen's levels were 0.09 eV from measured ones on average in eight semiconductors. Any check of this hybrid's levels against measurement, here or in the notes, used r²SCAN's step from the supercell's highest filled level to the valence-band top. None was repeated with the hybrid's own step, which is used here. That step is calculated in our DFT code, and is taken to be the same in VASP."}, "notes": ["Charges from +1 to −1 were calculated, in a supercell of 48 atoms whose images lie 12.8 Å apart. There, at one mean-value k-point, away from Γ, VASP relaxed eleven defect structures with PBEsol, and then, with r²SCAN, the best at each charge that the defect held. A relaxation stops, often at its first step in the second functional, once it is predicted to gain under 4 meV more in the first or 8 meV in the second, and that gain is counted. One that runs out of steps may have up to 50 meV left. The size correction (after Kumagai and Oba) uses a static permittivity of 22 to 23 by axis.", "Only its likeliest places were calculated, so a lower one may have been missed. Only the nearest neighbours are listed, so longer bonds may be left out."], "caution": "Some of these results are doubtful; see the notes after them.", "structure": {"cell": {"a": 8.455, "b": 5.17, "c": 9.609}, "sites": [["Sr", "4c", 0.0211, 0.25, 0.1821], ["Ca", "4c", 0.1488, 0.25, 0.5714], ["Sn", "4c", 0.2652, 0.25, 0.8916]], "relaxed_in": "r²SCAN", "starting_structure": "a measured one from the Crystallography Open Database"}, "values": {"host_band_gap_eV": 0.67, "stable_charges": [1, -1], "further_charges_may_be_stable": true, "transition_levels": [{"charges": "+1/-1", "above_valence_band_eV": 0.09, "below_conduction_band_eV": 0.58}]}, "ground_state": {"method": "r²SCAN", "program": "our DFT code", "energy_above_hull_meV_per_atom": 0, "magnetic_order": "none"}, "notes_on_the_results": {"notes": ["VASP then ran HSE06 on three of the defect's structures and on the perfect cell, with the atoms held. Those are the states that were stable in r²SCAN or might become so, and the hybrid hasn't tested any other charge. The valence-band top is the perfect cell's highest level, moved by HSE06's own step from its k-point to the true top, and the gap of 0.7 eV is HSE06's by our DFT code. These values leave out spin–orbit coupling, which narrows the ground state's gap by 0.04 eV. The step from the perfect cell's highest filled level to the valence-band top is 0.12 eV, by two HSE06 runs in our DFT code on r²SCAN's structures: the perfect supercell at its one k-point, and the crystal's own cell on a k-mesh. Having only one k-point shifts that level, usually downwards through the exact exchange, and counting the step from it cancels that error.", "As the Fermi level rises through the gap, the defect's charge goes from +1 to −1. (+1/−1) lies 0.09 eV above the valence-band top and 0.58 eV below the conduction-band bottom. It takes more than one electron at once, but there the charge 0 lies 0.07 eV higher by a hydrogen-like estimate, so near that a negative U isn't shown.", "Counting from the valence-band top, the study from r²SCAN's energies, in the same gap, has (+1/−1) at 0.08 eV.", "At a charge of +1, it has 1 Sn at 1.87 Å. At a charge of −1, it has 1 Ca at 2.18 Å and 3 Sr at 2.39 to 2.54 Å.", "The level (+1/−1) lies so near the valence-band top that the charge +1 may not be stable.", "The remaining notes are on the crystal's structure and ground state.", "At its size, the gap in r²SCAN is typically 20 to 40% too narrow, by our tests, and can be under half the real one."]}, "run_times": {"this_property": ["Our DFT code, r²SCAN single point, 2 runs (12 atoms): 11 s (24 k-points) and 19 s (90 k-points) on 4 vCPUs (AMD EPYC).", "Our DFT code, HSE06 single point with band energies (12 atoms, 54 k-points, bands at 4 k-points): 2.5 min on 32 vCPUs (AMD EPYC).", "Our DFT code, r²SCAN single point with band energies (12 atoms, 54 k-points, bands at 4 k-points): 13 s on 4 vCPUs (AMD EPYC).", "Our DFT code, r²SCAN DFPT Γ-point phonons, permittivity and Born charges with their ground state (12 atoms, 90 k-points, further k-points of its own for the field's response): 2.3 min on 16 vCPUs (AMD EPYC).", "pydefect, finite-size charge corrections, 13 runs: 2 to 4 s each on 4 vCPUs (AMD EPYC), summing to 31 s.", "Our DFT code, HSE06 single point of the perfect supercell for the step to the valence-band top (48 atoms, 1 k-point): 22 s on 16 vCPUs (Intel Xeon).", "Our DFT code, HSE06 single point with band edges for the step to the valence-band top (12 atoms, 45 k-points): 22 s on 16 vCPUs (Intel Xeon).", "Its runs, timed or not, include those on the perfect crystal, and the semilocal search for the defect's structures."]}}